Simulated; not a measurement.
{"formula": "NaSb", "space_group": "P2_1/c", "property": "the band gap in LAK, TASK, mTASK or HLE17, semilocal stand-ins for a hybrid", "method": {"name": "a meta-GGA made for gaps, starting from the crystal as relaxed in r²SCAN+rVV10", "program": "VASP 6.6.1", "settings": {"functional": "TASK"}, "run_in": "TASK", "in_general": "Each meta-GGA is self-consistent on the ground state's structure and magnetic order, without spin–orbit coupling. Against measured gaps, our mean signed errors for s–p semiconductors and for insulators over 4.5 eV were: TASK +0.1 and −0.5 eV, mTASK +0.4 and +0.5, LAK −0.2 and −2.4, HLE17 −0.3 and −1.7, and r²SCAN −0.6 and −2.5. All were low for oxides with empty d shells, and TASK averaged −0.7 in oxides and fluorides. VASP gives the levels, and our own scripts find the band edges. Any check in GPAW calls Libxc through a wrapper of our own for LAK and HLE17, and makes some of its PAW files afresh.", "caveats": ["Where Na or a heavier alkali is a main cation, and any other metal is Bi or of groups 1 and 2, TASK can make a gap far too wide."]}, "notes": ["Where Na or a heavier alkali is a main cation, and any other metal is Bi or of groups 1 and 2, TASK can make a gap far too wide. TASK gives CsK₂Sb 2.9 eV, for a measured 1.2 (as quoted by Aryal et al., 2025). In our 19 such crystals to which r²SCAN gives under 3.5 eV, TASK lay 1.1 eV over HSE06 on average, though HSE06 may itself be too low."], "values": {"band_gap_in_TASK_in_eV": 1.29, "excess_of_the_least_direct_gap_over_the_band_gap_in_TASK_in_eV": 0.07}, "structure": {"cell": {"a": 6.731, "b": 6.299, "c": 12.37, "beta": 117.12}, "sites": [["Na", "4e", 0.23, 0.0999, 0.3263], ["Na", "4e", 0.233, 0.6625, 0.5404], ["Sb", "4e", 0.2911, 0.1617, 0.6036], ["Sb", "4e", 0.3049, 0.598, 0.2966]], "relaxed_in": "r²SCAN+rVV10", "starting_structure": "a measured one from the Crystallography Open Database"}, "notes_on_the_results": {"notes": ["Band gap in TASK, by VASP, on the structure that r²SCAN+rVV10 gave: 1.29 eV, indirect, from a point near k = (0.43, 0.35, 0.03) to a point near k = (0.24, 0, −0.11). The least direct gap is 1.36 eV, at Γ. Here k is in the reciprocal axes of the conventional cell.", "Band gap in r²SCAN+rVV10 itself, by our DFT code in the ground state: 0.69 eV, indirect, from a point near k = (0.45, 0.39, 0.03) to a point near k = (0.26, 0, −0.06)."]}, "run_times": {"this_calculation": ["VASP, TASK ground state and band-edge search (16 atoms, 48 k-points): 13 min on 16 vCPUs (AMD EPYC)."]}}